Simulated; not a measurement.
{"formula": "Ca8Pt2Au", "space_group": "Cm", "property": "orbital make-up of the electronic states", "method": {"name": "r²SCAN, with Löwdin's projections of the states", "program": "our DFT code", "known_error": "In our tests on 61 crystals, our DFT code and VASP agreed within 0.05 eV on a centre and 1 point on a share nine times in ten, but another choice of orbitals often changes a share by 10 to 60% of itself, and typically moves a centre by 0.1 eV, or by 0.3 for an early metal's d and 0.7 for a metal's p."}, "notes": ["Our DFT code projects the states on free atoms' orbitals, made orthogonal by Löwdin's method, and our own script averages over energy, so counts and shares are approximate.", "A shell's centre is the mean energy of the middle 80% of its filled states, over all its element's atoms, and its marks are the means around their 10% and 90% points. Its count includes its share of the bonds, so a formally empty shell has one too.", "Energies are from the Fermi level, and states are counted down to −12 eV. A shell may have gaps between its marks, so its centre is a mean and needn't be a level. Weight in a distant band can pull a mark far out, and the centre too.", "Densities of states are of both spins, and are converged to about 5%, except beside narrow peaks and in dips. Those at the Fermi level are averaged over about 0.1 eV, so beside a steep edge they take in its tail.", "The empty d shell of Ca is projected on for the shares, and not for the counts.", "The d shell of Ca is wide enough to take in part of the neighbours' states, so its weight at the Fermi level can be too high.", "These states are calculated without spin–orbit coupling, which would split Au 5d and Pt 5d."], "caution": "Some of these results are doubtful; see the notes after them.", "values": {"filled_shells": {"Pt 5d": {"electrons_per_atom": 9.5, "centre_eV": -3.16, "lower_mark_eV": -3.4, "upper_mark_eV": -2.9}, "Au 5d": {"electrons_per_atom": 9.9, "centre_eV": -4.76, "lower_mark_eV": -4.9, "upper_mark_eV": -4.6}}, "states_at_the_fermi_level_per_eV_per_atom": 0.68, "mean_states_per_eV_per_atom_in_ranges_from_the_fermi_level": {"−1.5 to 0 eV": 0.46, "−0.3 to 0 eV": 0.49, "0 to 0.3 eV": 0.74, "0 to 1.5 eV": 0.96}, "shares_at_the_fermi_level_percent": {"Ca 3d": 56, "Pt 5d": 3, "Au 5d": 1, "the rest": 41}, "states_at_the_fermi_level_per_eV_per_atom_of_its_element": {"Ca 3d": 0.52, "Pt 5d": 0.094, "Au 5d": 0.039}}, "structure": {"cell": {"a": 8.868, "b": 12.993, "c": 6.066, "beta": 105.87}, "sites": [["Ca", "2a", 0, 0, 0], ["Ca", "2a", 0.264, 0, 0.6021], ["Ca", "4b", 0.1271, 0.2733, 0.7945], ["Ca", "4b", 0.3317, 0.3664, 0.3817], ["Ca", "4b", 0.4281, 0.1346, 0.1958], ["Pt", "4b", 0.1332, 0.186, 0.3039], ["Au", "2a", 0.6308, 0, 0.9671]], "relaxed_in": "r²SCAN", "starting_structure": "a calculated one from the Alexandria database"}, "ground_state": {"method": "r²SCAN", "program": "our DFT code", "energy_above_hull_meV_per_atom": 74, "magnetic_order": "none"}, "notes_on_the_results": {"notes": ["Within 1.5 eV of the Fermi level the density of states, per eV and atom and averaged over about 0.1 eV, is highest (1.49) at +1.45 eV. Within 1.5 eV of the Fermi level it is lowest (0.31) at −1.05 eV.", "The rest of the states lies in shells that aren't named, such as most elements' outer s, or in no orbital, as between the atoms. At the Fermi level it is so large that the named shells are a poor description. Most metals' empty p shells aren't projected on, so their neighbours' counts and shares take in part of that weight."]}, "run_times": {"this_property": ["Our DFT code, r²SCAN single point with density of states, 2 runs (11 atoms, 150 k-points, 891-point k-mesh for the density of states): 98 s to 1.8 min each on 16 vCPUs (AMD EPYC).", "Of these, the runs added for the analysis of the shells (methods run: r²SCAN) used 26 vCPU-minutes.", "Of these, the runs added for the analysis of the Fermi level (methods run: r²SCAN) used 29 vCPU-minutes.", "A calculation may also rest on runs that weren't added for it."]}}